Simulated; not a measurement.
{"series": "The ions of MoX2 (X doubly bound), in the gas", "what_changes": "the ligand X", "about": "These values are gathered from the members' own records, and the series may have further members that aren't given here. A pair of members is compared in the methods that have both. The methods disagree on it if two put it in opposite orders, each by more than any stated margin, and it's otherwise too close to tell if one is within that margin. Signs are counted likewise. A percentage is null where the mean size is within the margin. Agreement between methods doesn't show that they're right.", "quantities": [{"quantity": "the vertical ionisation energy, in eV", "methods_and_checks": ["Single points in PySCF, in a triple-zeta basis with diffuse functions (quadruple zeta for CCSD(T)), on ωB97X-D3(BJ) structures, with a shared spin–orbit shift and, unless the value is vertical, zero-point energy. A member may never have been made. The check that follows covers only the members that are marked as within it. On 24 measured vertical ionisation energies of transition metals' compounds (d⁰ and d¹⁰ halides and oxides, metallocenes and two carbonyls), ωB97M-V is off by a mean of 0.22 eV (2.3%), which passes the limit of 5% that was set beforehand, as do its trends."], "members": [{"member": "MoO2 (X = O)", "note": "In the reference determinant of B2GP-PLYP-D3(BJ), MoO2⁺ at the neutral's structure is a mixture of spins (⟨S²⟩ is 1.34, against 0.75 for a pure doublet), which makes B2GP-PLYP-D3(BJ) less sure.", "ωB97M-V": 8.78, "PBE0-D3(BJ)": 8.85, "r²SCAN-D4": 8.77, "B2GP-PLYP-D3(BJ)": 9.39, "CCSD(T)": 8.55}, {"member": "MoS2 (X = S)", "note": "In ωB97M-V, MoS2⁺ at the neutral's structure is a mixture of spins (⟨S²⟩ is 0.91, against 0.75 for a pure doublet), and no energy is corrected for that. In the reference determinant of B2GP-PLYP-D3(BJ), MoS2 is a mixture of spins (⟨S²⟩ is 2.17, against 2.00 for a pure triplet), which makes B2GP-PLYP-D3(BJ) less sure.", "ωB97M-V": 8.24, "PBE0-D3(BJ)": 8.25, "r²SCAN-D4": 8.18, "B2GP-PLYP-D3(BJ)": 8.66, "CCSD(T)": 8.12}, {"member": "Mo(NtBu)2 (X = NtBu, tert-butylimido)", "note": "The methods disagree on the spin of Mo(NtBu)2: the singlet is lower in B2GP-PLYP-D3(BJ), by up to 0.08 eV. The relaxed Mo(NtBu)2 is taken as the triplet in every method.", "ωB97M-V": 6.41, "PBE0-D3(BJ)": 6.28, "r²SCAN-D4": 6.22, "B2GP-PLYP-D3(BJ)": 6.09}], "agreement": {"margin": 0.05, "all methods": {"on_each_member's_sign": {"agree": 3, "disagree": 0}, "on_each_pair's_order": {"agree": 3, "disagree": 0}}, "PBE0-D3(BJ) against ωB97M-V": {"on_each_member's_sign": {"agree": 3, "disagree": 0}, "on_each_pair's_order": {"agree": 3, "disagree": 0}, "mean_difference": -0.0167, "mean_absolute_difference_as_percent_of_the_mean_size": 0.9, "mean_absolute_difference_in_changes_between_members_as_percent_of_their_mean_size": 8.4}, "r²SCAN-D4 against ωB97M-V": {"on_each_member's_sign": {"agree": 3, "disagree": 0}, "on_each_pair's_order": {"agree": 3, "disagree": 0}, "mean_difference": -0.0867, "mean_absolute_difference_as_percent_of_the_mean_size": 1.1, "mean_absolute_difference_in_changes_between_members_as_percent_of_their_mean_size": 7.6}, "B2GP-PLYP-D3(BJ) against ωB97M-V": {"on_each_member's_sign": {"agree": 3, "disagree": 0}, "on_each_pair's_order": {"agree": 3, "disagree": 0}, "mean_difference": 0.237, "mean_absolute_difference_as_percent_of_the_mean_size": 5.8, "mean_absolute_difference_in_changes_between_members_as_percent_of_their_mean_size": 39.2}, "CCSD(T) against ωB97M-V": {"on_each_member's_sign": {"agree": 2, "disagree": 0}, "on_each_pair's_order": {"agree": 1, "disagree": 0}, "mean_difference": -0.175, "mean_absolute_difference_as_percent_of_the_mean_size": 2.1, "mean_absolute_difference_in_changes_between_members_as_percent_of_their_mean_size": 20.4}}}, {"quantity": "the adiabatic ionisation energy, in eV", "methods_and_checks": ["Single points in PySCF, in a triple-zeta basis with diffuse functions (quadruple zeta for CCSD(T)), on ωB97X-D3(BJ) structures, with a shared spin–orbit shift and, unless the value is vertical, zero-point energy. A member may never have been made. Each ion has the lowest form that any start reached. Other isomers weren't searched for, and may lie lower. The check that follows covers only the members that are marked as within it. On 23 measured adiabatic ionisation energies of transition metals' compounds (small oxides, carbonyls, Cp compounds and three monofluorides), ωB97M-V is off by a mean of 0.22 eV (2.9%), which passes the limit of 5% that was set beforehand, as do its trends."], "members": [{"member": "MoO2 (X = O)", "note": "It's within the check. In the reference determinant of B2GP-PLYP-D3(BJ), MoO2⁺ is a mixture of spins (⟨S²⟩ is 0.91, against 0.75 for a pure doublet), which makes B2GP-PLYP-D3(BJ) less sure.", "ωB97M-V": 8.63, "PBE0-D3(BJ)": 8.69, "r²SCAN-D4": 8.65, "B2GP-PLYP-D3(BJ)": 8.6, "CCSD(T)": 8.46}, {"member": "MoS2 (X = S)", "note": "In the reference determinant of B2GP-PLYP-D3(BJ), MoS2 is a mixture of spins (⟨S²⟩ is 2.17, against 2.00 for a pure triplet), which makes B2GP-PLYP-D3(BJ) less sure. In the reference determinant of CCSD(T), MoS2⁺ is a mixture of spins (⟨S²⟩ is 1.03, against 0.75 for a pure doublet), which makes CCSD(T) and B2GP-PLYP-D3(BJ) less sure.", "ωB97M-V": 8.11, "PBE0-D3(BJ)": 8.15, "r²SCAN-D4": 8.11, "B2GP-PLYP-D3(BJ)": 8.37, "CCSD(T)": 7.98}, {"member": "Mo(NtBu)2 (X = NtBu, tert-butylimido)", "note": "The methods disagree on the spin of Mo(NtBu)2: the singlet is lower in B2GP-PLYP-D3(BJ), by up to 0.08 eV. The relaxed Mo(NtBu)2 is taken as the triplet in every method. In B2GP-PLYP-D3(BJ) the adiabatic ionisation energy is above the vertical one, by up to 0.33 eV in electronic energy, which a method's own lowest structures and states couldn't give. These are single points on ωB97X-D3(BJ)'s, so at least one of the two values is poor there. Its own record has more doubts.", "ωB97M-V": 6.25, "PBE0-D3(BJ)": 6.14, "r²SCAN-D4": 6.13, "B2GP-PLYP-D3(BJ)": 6.45}], "agreement": {"margin": 0.05, "all methods": {"on_each_member's_sign": {"agree": 3, "disagree": 0}, "on_each_pair's_order": {"agree": 3, "disagree": 0}}, "PBE0-D3(BJ) against ωB97M-V": {"on_each_member's_sign": {"agree": 3, "disagree": 0}, "on_each_pair's_order": {"agree": 3, "disagree": 0}, "mean_difference": -0.00333, "mean_absolute_difference_as_percent_of_the_mean_size": 0.9, "mean_absolute_difference_in_changes_between_members_as_percent_of_their_mean_size": 7.1}, "r²SCAN-D4 against ωB97M-V": {"on_each_member's_sign": {"agree": 3, "disagree": 0}, "on_each_pair's_order": {"agree": 3, "disagree": 0}, "mean_difference": -0.0333, "mean_absolute_difference_as_percent_of_the_mean_size": 0.6, "mean_absolute_difference_in_changes_between_members_as_percent_of_their_mean_size": 5.9}, "B2GP-PLYP-D3(BJ) against ωB97M-V": {"on_each_member's_sign": {"agree": 3, "disagree": 0}, "on_each_pair's_order": {"agree": 3, "disagree": 0}, "mean_difference": 0.143, "mean_absolute_difference_as_percent_of_the_mean_size": 2.1, "mean_absolute_difference_in_changes_between_members_as_percent_of_their_mean_size": 12.2}, "CCSD(T) against ωB97M-V": {"on_each_member's_sign": {"agree": 2, "disagree": 0}, "on_each_pair's_order": {"agree": 1, "disagree": 0}, "mean_difference": -0.15, "mean_absolute_difference_as_percent_of_the_mean_size": 1.8, "mean_absolute_difference_in_changes_between_members_as_percent_of_their_mean_size": 7.7}}}, {"quantity": "the adiabatic electron affinity, in eV", "methods_and_checks": ["Single points in PySCF, in a triple-zeta basis with diffuse functions (quadruple zeta for CCSD(T)), on ωB97X-D3(BJ) structures, with a shared spin–orbit shift and, unless the value is vertical, zero-point energy. A member may never have been made. Each ion has the lowest form that any start reached. Other isomers weren't searched for, and may lie lower. The check that follows covers only the members that are marked as within it. On 36 measured adiabatic electron affinities of transition metals' compounds (mostly oxides and carbonyls, with only two halides), ωB97M-V is off by a mean of 0.20 eV (9.8%), which passes the limit of 12% that was set beforehand, as do its trends."], "members": [{"member": "MoO2 (X = O)", "note": "It's within the check.", "ωB97M-V": 2.09, "PBE0-D3(BJ)": 2.06, "r²SCAN-D4": 1.97, "B2GP-PLYP-D3(BJ)": 1.87, "CCSD(T)": 2.07}, {"member": "MoS2 (X = S)", "note": "In the reference determinant of B2GP-PLYP-D3(BJ), MoS2 is a mixture of spins (⟨S²⟩ is 2.17, against 2.00 for a pure triplet), which makes B2GP-PLYP-D3(BJ) less sure.", "ωB97M-V": 2.68, "PBE0-D3(BJ)": 2.61, "r²SCAN-D4": 2.55, "B2GP-PLYP-D3(BJ)": 2.39, "CCSD(T)": 2.56}, {"member": "Mo(NtBu)2 (X = NtBu, tert-butylimido)", "note": "The methods disagree on the spin of Mo(NtBu)2: the singlet is lower in B2GP-PLYP-D3(BJ), by up to 0.08 eV. The relaxed Mo(NtBu)2 is taken as the triplet in every method.", "ωB97M-V": 1.4, "PBE0-D3(BJ)": 1.31, "r²SCAN-D4": 1.26, "B2GP-PLYP-D3(BJ)": 1.11}], "agreement": {"margin": 0.05, "all methods": {"on_each_member's_sign": {"agree": 3, "disagree": 0}, "on_each_pair's_order": {"agree": 3, "disagree": 0}}, "PBE0-D3(BJ) against ωB97M-V": {"on_each_member's_sign": {"agree": 3, "disagree": 0}, "on_each_pair's_order": {"agree": 3, "disagree": 0}, "mean_difference": -0.0633, "mean_absolute_difference_as_percent_of_the_mean_size": 3.1, "mean_absolute_difference_in_changes_between_members_as_percent_of_their_mean_size": 4.7}, "r²SCAN-D4 against ωB97M-V": {"on_each_member's_sign": {"agree": 3, "disagree": 0}, "on_each_pair's_order": {"agree": 3, "disagree": 0}, "mean_difference": -0.13, "mean_absolute_difference_as_percent_of_the_mean_size": 6.3, "mean_absolute_difference_in_changes_between_members_as_percent_of_their_mean_size": 1.6}, "B2GP-PLYP-D3(BJ) against ωB97M-V": {"on_each_member's_sign": {"agree": 3, "disagree": 0}, "on_each_pair's_order": {"agree": 3, "disagree": 0}, "mean_difference": -0.267, "mean_absolute_difference_as_percent_of_the_mean_size": 13.0, "mean_absolute_difference_in_changes_between_members_as_percent_of_their_mean_size": 5.5}, "CCSD(T) against ωB97M-V": {"on_each_member's_sign": {"agree": 2, "disagree": 0}, "on_each_pair's_order": {"agree": 1, "disagree": 0}, "mean_difference": -0.07, "mean_absolute_difference_as_percent_of_the_mean_size": 2.9, "mean_absolute_difference_in_changes_between_members_as_percent_of_their_mean_size": 16.9}}}, {"quantity": "the peak of the total cross section for ionisation by electrons, in Å²", "methods_and_checks": ["The binary-encounter-Bethe (BEB) model, on PySCF's Hartree–Fock orbitals with its threshold moved to DFT's ionisation energy, or on G₀W₀'s levels from ωB97X-D3(BJ). Both have core potentials beyond Ne. On 1 measured peak cross section of a transition metal's compound, BEB on Hartree–Fock's levels is off by 0.30 Å² (2.0%), but that is too few to judge."], "members": [{"member": "MoO2 (X = O)", "BEB on Hartree–Fock's levels": 7.2, "BEB on G₀W₀'s levels": 8.56}, {"member": "MoS2 (X = S)", "note": "In the reference determinant of B2GP-PLYP-D3(BJ), MoS2 is a mixture of spins (⟨S²⟩ is 2.17, against 2.00 for a pure triplet), which makes B2GP-PLYP-D3(BJ) less sure.", "BEB on Hartree–Fock's levels": 12.2, "BEB on G₀W₀'s levels": 14.2}, {"member": "Mo(NtBu)2 (X = NtBu, tert-butylimido)", "note": "The methods disagree on the spin of Mo(NtBu)2: the singlet is lower in B2GP-PLYP-D3(BJ), by up to 0.08 eV. The relaxed Mo(NtBu)2 is taken as the triplet in every method.", "BEB on Hartree–Fock's levels": 29.7, "BEB on G₀W₀'s levels": 35.1}], "agreement": {"BEB on G₀W₀'s levels against BEB on Hartree–Fock's levels": {"on_each_member's_sign": {"agree": 3, "disagree": 0}, "on_each_pair's_order": {"agree": 3, "disagree": 0}, "mean_difference": 2.92, "mean_absolute_difference_as_percent_of_the_mean_size": 17.8, "mean_absolute_difference_in_changes_between_members_as_percent_of_their_mean_size": 18.0}}}, {"quantity": "the mean static electronic polarisability, in Å³", "methods_and_checks": ["ωB97M-V without its VV10 term, in PySCF, with all electrons in x2c-TZVPPall and diffuse functions. The polarisability is the electronic part alone, from the dipole in small static fields. The check that follows covers only the members that are marked as within it. On 16 measured polarisabilities (of hydrides, halides, three metallocenes and OsO4), ωB97M-V is off by a mean of 0.31 Å³ (3.6%), which passes the limit of 6% that was set beforehand, as do its trends."], "members": [{"member": "MoO2 (X = O)", "ωB97M-V": 7.73}, {"member": "MoS2 (X = S)", "note": "In the reference determinant of B2GP-PLYP-D3(BJ), MoS2 is a mixture of spins (⟨S²⟩ is 2.17, against 2.00 for a pure triplet), which makes B2GP-PLYP-D3(BJ) less sure.", "ωB97M-V": 13.8}, {"member": "Mo(NtBu)2 (X = NtBu, tert-butylimido)", "note": "The methods disagree on the spin of Mo(NtBu)2: the singlet is lower in B2GP-PLYP-D3(BJ), by up to 0.08 eV. The relaxed Mo(NtBu)2 is taken as the triplet in every method.", "ωB97M-V": 26.3}]}]}